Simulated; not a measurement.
{"formula": "SrTi(BO3)2", "space_group": "R-3", "property": "Seebeck coefficient against doping and temperature", "of": {"carriers": "electrons"}, "method": {"name": "Boltzmann equation at a constant relaxation time, on HSE06's bands with spin–orbit coupling, as our own script fitted them to its levels and r²SCAN's", "program": "The DFT code and BoltzTraP2 26.3.1", "known_error": "In our only tests with gaps over 1 eV in r²SCAN, on three oxides and TiCoSb, whose gaps reach 2.2 eV, it fell short of all 14 measured coefficients, typically by a third."}, "notes": ["BoltzTraP2 interpolated the bands from 148 k-points that symmetry leaves distinct, and misses further points near the edges by about 1 meV.", "Each mass is that of one parabolic band with as many electrons and the same conductivity or Seebeck coefficient.", "While one sign of carrier conducts, the coefficient depends on how the relaxation time changes with energy, and not on its length. The second set of values has scattering in proportion to the density of states, which in doped crystals missed measurements by more, nearly always falling short, and sometimes had the wrong sign.", "Doping only moves the Fermi level in the static crystal's bands, which is crude at 10²¹ per cm³. Phonon drag and polarons are left out, and whether the crystal can be so doped or so heated isn't calculated.", "The remaining notes are on the crystal's structure and ground state.", "In a wide-gap oxide of Ti, V, Nb, Ta, Mo or W, the gap in r²SCAN is typically 0 to 15% below the measured edge of absorption, by our tests."], "caution": "Some of these results are doubtful; see the notes after them.", "structure": {"cell": {"a": 4.916, "c": 16.144}, "sites": [["Sr", "3a", 0, 0, 0], ["Ti", "3b", 0, 0, 0.5], ["B", "6c", 0, 0, 0.2352], ["O", "18f", 0.026, 0.4291, 0.9045]], "relaxed_in": "r²SCAN", "starting_structure": "a calculated one, made by putting other elements into a structure from the Materials Project or the Crystallography Open Database and relaxing it with the learned potential PET-OMat"}, "values": {"net_doping_per_cm3": [1e+18, 1e+19, 1e+20, 1e+21], "seebeck_coefficient_microvolt_per_K": {"300 K": [-686, -488, -291, -115], "600 K": [-794, -595, -398, -212], "900 K": [-853, -654, -456, -262]}, "seebeck_coefficient_with_scattering_by_density_of_states_microvolt_per_K": {"300 K": [-642, -444, -249, -61], "600 K": [-724, -525, -327, -134], "900 K": [-781, -582, -384, -188]}, "seebeck_coefficient_by_axis_microvolt_per_K": {"a": {"300 K": [-686, -488, -291, -114], "600 K": [-792, -594, -396, -210], "900 K": [-850, -651, -454, -260]}, "c": {"300 K": [-680, -483, -294, -174], "600 K": [-873, -675, -479, -297], "900 K": [-932, -734, -536, -341]}}, "conductivity_over_relaxation_time_1e18_per_ohm_m_s": {"300 K": [0.008, 0.08, 0.79, 6.6], "600 K": [0.0051, 0.051, 0.5, 4.5], "900 K": [0.0034, 0.034, 0.34, 3.1]}, "conductivity_over_relaxation_time_by_axis_1e18_per_ohm_m_s": {"a": {"300 K": [0.012, 0.12, 1.2, 9.8], "600 K": [0.0075, 0.075, 0.74, 6.5], "900 K": [0.0049, 0.049, 0.49, 4.5]}, "c": {"300 K": [0.00039, 0.0039, 0.037, 0.31], "600 K": [0.00035, 0.0035, 0.035, 0.34], "900 K": [0.00034, 0.0034, 0.034, 0.34]}}, "fermi_level_above_the_conduction_band_bottom_eV": {"300 K": [-0.15, -0.09, -0.02, 0.06], "600 K": [-0.36, -0.24, -0.12, 0.01], "900 K": [-0.61, -0.43, -0.25, -0.07]}, "conductivity_mass_in_electron_masses": {"300 K": [3.5, 3.5, 3.6, 4.3], "600 K": [5.5, 5.5, 5.6, 6.3], "900 K": [8.3, 8.3, 8.4, 9.0]}, "seebeck_mass_in_electron_masses": {"300 K": [4.5, 4.5, 4.4, 4.3], "600 K": [5.1, 5.1, 5.1, 5.3], "900 K": [5.4, 5.4, 5.4, 5.4]}, "highest_power_factor_over_relaxation_time_1e10_W_per_m_K2_s": {"300 K": 9.5, "600 K": 20, "900 K": 22}, "doping_at_that_power_factor_per_cm3": {"300 K": 5e+20, "600 K": 1e+21, "900 K": 1e+21}, "seebeck_coefficient_at_that_power_factor_microvolt_per_K": {"300 K": -164, "600 K": -212, "900 K": -262}, "gap_of_these_bands_eV": 4.83}, "ground_state": {"method": "r²SCAN", "program": "dft", "energy_above_hull_meV_per_atom": 8, "magnetic_order": "none"}, "notes_on_the_results": {"notes": ["The bands are r²SCAN's, corrected by a fit to HSE06's own levels at 53 k-points. Near the edges the fit misses a point that is left out of it by about 2 meV, on average.", "The bands have a gap of 4.83 eV, against a gap of 3.48 eV in r²SCAN with spin–orbit coupling.", "Within 0.3 eV of their bottom, the conduction bands have minima at Γ (one valley), at the zone-boundary point k = (0, 0.5, 1) (3 valleys, 0.13 eV higher), at Γ (one valley, 0.17 eV higher) and at Γ (one valley, 0.19 eV higher). Here k is in the reciprocal axes of the conventional cell. Valleys with a barrier of under 15 meV between them count as one.", "The values without an axis are for grains of all orientations side by side. It can conduct under 5% as well along c as it does at best, so the coefficient there is of little use.", "The highest power factor is sought among the dopings of 10¹⁷ to 10²¹ per cm³ that give the coefficient the carriers' own sign, and leave the Fermi level within 0.5 eV of the gap. At 600 and 900 K it is still rising at one of those limits."]}, "run_times": {"this_property": ["r²SCAN+SOC single point with band energies, 3 runs (10 atoms, 98 k-points): from 3 s (bands at 14 k-points) to 25 s (bands at 111 k-points) on 16 vCPUs, summing to 40 s.", "r²SCAN+SOC single point with band energies (10 atoms, 98 k-points, bands at 3 k-points): 16 s on 4 vCPUs (Intel Xeon).", "Gaussian-process model of a hybrid's correction to the bands, 3 runs: 2 s each on 4 vCPUs (AMD EPYC), summing to 6 s.", "HSE06+SOC single point with band energies, 2 runs (10 atoms, 4×4×4 k-mesh, light settings): 35 s (bands at 22 k-points) and 82 s (bands at 17 k-points) on 16 vCPUs.", "BoltzTraP2, band interpolation and Boltzmann transport (10 atoms, 11 bands, 148 irreducible k-points): 9 s on 4 vCPUs (AMD EPYC).", "BoltzTraP2, band interpolation and search for valleys (10 atoms, 11 bands, 148 irreducible k-points): 4 s on 4 vCPUs (AMD EPYC).", "Together these used 44 vCPU-minutes."]}}